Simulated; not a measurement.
{"formula": "Ca2AuN", "space_group": "R3m", "property": "spin–orbit splittings at the band edges", "method": {"name": "r²SCAN with spin–orbit coupling", "program": "dft", "known_error": "In our tests on 11 semiconductors with no atom heavier than tellurium, r²SCAN's split-off energies were typically 5% under the measured ones (in Carrier and Wei, arXiv:cond-mat/0403409), while its gaps are usually too narrow, and its spin splittings have had only one test against measurement (Sakano et al., arXiv:1205.3005)."}, "notes": ["The bands, and so the gap, were made self-consistent with spin–orbit coupling, with no atom moved.", "Coordinates of k are in the reciprocal axes of the conventional cell.", "The remaining notes are on the crystal's structure and ground state.", "With spin–orbit coupling a gap in r²SCAN is usually too narrow, so it needn't be nearer the real one than the gap without."], "values": {"r²SCAN_gap_without_the_coupling_eV": 0.91, "r²SCAN_gap_with_the_coupling_eV": 0.79, "valence_top_at": "near k = (0.3, 0.3, 1.5)", "conduction_bottom_at": "near k = (0, 0.5, 0.78)", "valence_spin_splitting_meV": 12, "conduction_spin_splitting_meV": 60, "conduction_spin_splitting_coefficient_α_eV_Å": 0.51}, "structure": {"cell": {"a": 3.621, "c": 21.255}, "sites": [["Ca", "3a", 0, 0, 0], ["Ca", "3a", 0, 0, 0.2167], ["Au", "3a", 0, 0, 0.4414], ["N", "3a", 0, 0, 0.6074]], "relaxed_in": "r²SCAN", "starting_structure": "a calculated one from the Alexandria database"}, "ground_state": {"method": "r²SCAN", "program": "dft", "energy_above_hull_meV_per_atom": 24, "magnetic_order": "none"}, "notes_on_the_results": {"notes": ["Without the coupling, neither edge is a threefold level that lies clear of the other bands, so no split-off energy is given.", "Spins at the valence edge: the band's two branches lie 12 meV apart. The edge is a valley away from the k-points at which time reversal makes them meet, so it has no linear coefficient. Of such points the band comes nearest to the edge at the zone-boundary point k = (0.5, 0, 0.5), 86 meV lower, near which its branches part by 2αk, with α of 0.05 eV Å along [0 1 0] and next to nothing across it.", "Spins at the conduction edge: the band's two branches lie 60 meV apart. The edge lies 0.066 Å⁻¹ from the zone-boundary point k = (0, 0.5, 1), where time reversal makes them meet, and 15 meV lower than the band there. Near that point they part by 2αk, with a linear coefficient α of 0.51 eV Å roughly along [1 2 1], 0.09 along [1 0 0], and next to nothing at right angles to both. The spins keep mostly to one axis, along [1 0 0]. Their component along it makes up 97% of their squared length, with each direction of k weighted by its splitting squared. The points that are equivalent to it, or nearly, have other axes, and over them all the share is 49%. Rashba's pattern makes up 33% of the spins' squared length, with the same weights.", "The remaining notes are on the crystal's structure and ground state.", "The crystal lies 24 meV per atom above another structure of this formula, a measured one (COD 1510065) in space group Cmcm.", "At its size, the gap in r²SCAN is typically 20 to 40% too narrow, by our tests, and can be under half the real one."]}, "run_times": {"this_property": ["r²SCAN+SOC single point with band energies (4 atoms, 242 k-points, with a search for the band edges over many further k-points): 8 s on 16 vCPUs (AMD EPYC)."]}}